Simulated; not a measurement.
{"formula": "La4AgGa12", "space_group": "Im-3m", "property": "Bader charges", "method": {"name": "r²SCAN, with Bader's analysis of the density", "program": "our DFT code", "known_error": "In our tests on over 100 crystals, our DFT code's and VASP's mean charges of an element differed by 0.01 e in the median, and by about 0.3 e at most, in perchlorates, where our DFT code's match a calculation with all the electrons."}, "notes": ["A Bader charge is not an oxidation state: in a salt it's usually smaller, and in an alloy it also counts how the atoms share the space.", "Our own script averages the atoms' charges, and gives any maximum of the density on a bond between two like atoms of a non-metal or metalloid to those atoms.", "Electrons between the atoms, as in an electride, count as an atom's unless the density has a maximum there."], "structure": {"cell": {"a": 8.953}, "sites": [["La", "8c", 0.25, 0.25, 0.25], ["Ag", "2a", 0, 0, 0], ["Ga", "12d", 0.25, 0, 0.5], ["Ga", "12e", 0.3124, 0, 0]], "relaxed_in": "r²SCAN", "starting_structure": "a calculated one from the Alexandria database"}, "values": {"mean_charges_e": {"La": 1.34, "Ag": -0.44, "Ga": -0.41}, "mean_basin_volumes_Å3": {"La": 22.2, "Ag": 23.1, "Ga": 20.6}}, "ground_state": {"method": "r²SCAN", "program": "our DFT code", "energy_above_hull_meV_per_atom": 88, "magnetic_order": "none"}, "run_times": {"this_property": ["Our DFT code, r²SCAN single point with Bader charges (17 atoms, 7×7×7 k-mesh): 1.9 min on 4 vCPUs (Intel Xeon)."]}}